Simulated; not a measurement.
{"formula": "SrB4O7", "space_group": "Pmn2_1", "property": "relaxed structure and ground state", "method": {"name": "r²SCAN+rVV10", "program": "dft", "in_general": "The crystal is relaxed with density functional theory in a plane-wave PAW code, using r²SCAN+rVV10, with spin. That is r²SCAN, a meta-GGA functional, with the nonlocal rVV10 term for dispersion forces. DFT starts from a learned potential's guess (PET-MAD or PET-OMat) where that lies near the starting structure, and from the starting structure too where the guess goes far. A few collinear magnetic orders are tried wherever a moment survives, and the relaxation keeps the starting symmetry unless such an order lowers it. All this is at 0 K, for perfectly ordered crystals, without zero-point energy, spin–orbit coupling or a Hubbard U."}, "structure": {"cell": {"a": 10.679, "b": 4.416, "c": 4.226}, "sites": [["Sr", "2a", 0, 0.211, 0], ["B", "4b", 0.1216, 0.6738, 0.4673], ["B", "4b", 0.2491, 0.8214, 0.9912], ["O", "2a", 0, 0.7751, 0.5733], ["O", "4b", 0.1353, 0.7244, 0.1296], ["O", "4b", 0.1406, 0.356, 0.5399], ["O", "4b", 0.2232, 0.8667, 0.6334]], "relaxed_in": "r²SCAN+rVV10", "starting_structure": "a measured one from the Crystallography Open Database", "before_relaxation": {"space_group": "Pmn2_1", "cell": {"a": 10.724, "b": 4.447, "c": 4.239}, "sites": [["Sr", "2a", 0, 0.212, 0], ["B", "4b", 0.122, 0.674, 0.469], ["B", "4b", 0.249, 0.821, 0.995], ["O", "2a", 0, 0.774, 0.576], ["O", "4b", 0.135, 0.726, 0.132], ["O", "4b", 0.141, 0.357, 0.541], ["O", "4b", 0.223, 0.868, 0.636]]}}, "values": {"volume_Å3_per_atom": 8.3, "density_g_per_cm3": 4.05, "formation_energy_eV_per_atom": -2.882, "cohesive_energy_eV_per_atom": 6.81, "band_gap_eV": 8.03, "least_direct_gap_eV": 8.4, "magnetic_order": "none"}, "measured": ["Measured at an unlisted temperature: a = 10.724 Å, b = 4.447 Å and c = 4.239 Å (Gaodeng Xuexiao Huaxue Xuebao 22, 154, 2001; COD 1532016). The relaxed volume is 1.4% smaller. In the measured cell, the relaxed fractional coordinates put every atom within 0.01 Å of its measured place."], "notes_on_the_results": {"notes": ["Relaxed SrB₄O₇: space group Pmn2_1, 24 atoms in the primitive cell, 8.30 Å³ per atom, 4.05 g/cm³", "Neighbours: Sr has 13 O at 2.54 to 3.09 Å [2 more O at 3.22 Å]. B1 and B2 have 4 O at 1.42 to 1.55 Å. O1 has 2 B at 1.44 Å (128° apart) and 3 Sr (1 at 2.64, 1 at 3.08 and 1 at 3.09 Å). O2 and O3 have 2 B at 1.42 to 1.45 Å (123 to 128° apart) and 2 Sr at 2.54 to 2.81 Å. O4 has 3 B (1 at 1.53 and 2 at 1.55 Å) and 1 Sr at 3.03 Å. The shortest Sr–B distance is 3.12 Å.", "Formation energy: −2.882 eV per atom, from fcc Sr (space group Fm-3m, ferromagnetic in r²SCAN+rVV10, unlike the real metal; the moments lower it by about 8 meV per atom), α-rhombohedral B (space group R-3m) and O₂ molecules.", "Magnetism: no moments survive from a start with parallel spins.", "Band gap (r²SCAN+rVV10): 8.03 eV, indirect, from a point near k = (0, 0.5, 0.41) to Γ. The least direct gap is 8.40 eV, at Γ. Here k is in the reciprocal axes of the conventional cell."]}, "run_times": {"this_calculation": ["r²SCAN+rVV10 single point, 2 runs (24 atoms): 23 s (60 k-points, spin-polarised) and 26 s (196 k-points) on 4 vCPUs (Intel Xeon).", "r²SCAN+rVV10 relaxation (24 atoms, 60 k-points, 6 steps): 25 s on 4 vCPUs (Intel Xeon Platinum 8488C).", "r²SCAN+rVV10 single point with band energies (24 atoms, 60 k-points, bands at 80 k-points): 16 s on 16 vCPUs (Intel Xeon).", "r²SCAN+rVV10 single point with band energies (24 atoms, 60 k-points, bands at 25 k-points): 18 s on 4 vCPUs (AMD EPYC 9R45).", "Together these used 10 vCPU-minutes."]}}